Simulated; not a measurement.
{"formula": "Ca4Al6O13", "space_group": "I-43m", "property": "point defect", "of": {"defect": "Ca on Al's site"}, "method": {"name": "r²SCAN supercell at one k-point, searched from several starting structures in PBEsol, corrected for its size, and set against HSE06's band edges", "program": "VASP 6.6.1, with our DFT code for the band edges and the permittivity, and pydefect 0.10.1 for the correction", "known_error": "This sort of defect wasn't checked systematically, but donors' levels deeper than 0.1 eV were 0.4 eV from measured ones on average, and anion vacancies' 0.6 eV; formation energies were 0.5 eV off for Schottky and Frenkel pairs, nearly all in halides, and a like calculation of neutral oxygen vacancies was 0.8 eV off."}, "notes": ["Charges from +1 to −1 were calculated, in a supercell of 92 atoms whose images lie 12.4 Å apart. There, at one mean-value k-point, away from Γ, VASP relaxed seven defect structures with PBEsol, and then, with r²SCAN, the best at each charge that the defect held. A relaxation stops, often at its first step in the second functional, once it is predicted to gain under 4 meV more in the first or 8 meV in the second, and that gain is counted. One that runs out of steps may have up to 50 meV left. The size correction (after Kumagai and Oba) uses a static permittivity of 6.4.", "Only the nearest neighbours are listed, so longer bonds may be left out.", "The remaining notes are on the crystal's structure and ground state.", "The gap in r²SCAN is typically 20 to 30% too narrow, by our tests."], "caution": "Some of these results are doubtful; see the notes after them.", "values": {"stable_charges": null, "transition_levels": null, "formation_energy_with_fermi_level_at_valence_band_top_eV": null, "formation_energy_with_fermi_level_in_mid_gap_eV": null}, "structure": {"cell": {"a": 8.795}, "sites": [["Ca", "8c", 0.1538, 0.1538, 0.1538], ["Al", "12d", 0.25, 0.5, 0], ["O", "2a", 0, 0, 0], ["O", "24g", 0.1397, 0.1397, 0.4101]], "relaxed_in": "r²SCAN", "starting_structure": "a calculated one from the Materials Project"}, "ground_state": {"method": "r²SCAN", "program": "our DFT code", "energy_above_hull_meV_per_atom": 38, "magnetic_order": "none"}, "notes_on_the_results": {"notes": ["The band edges are HSE06's, by our DFT code, 5.6 eV apart. Aligned by the mean electrostatic potential, HSE06's valence-band top lies 0.78 eV below r²SCAN's, and its conduction-band bottom 0.28 eV above r²SCAN's, whose gap is 4.50 eV with the supercell's settings. Unless it is said below, a deep level stays put while those edges move, so its depth changes by that edge's shift.", "The defect's levels aren't settled, since at a charge of +1 a run didn't finish or didn't settle.", "The study goes on without counting those runs of the defect, so none of the numbers below is settled. As the Fermi level rises through the gap, the defect's charge goes from 0 to −1. (0/−1) lies 2.14 eV above the valence-band top and 3.42 eV below the conduction-band bottom: its hole traps itself on a single O (one with 1 Al and 2 Ca neighbours). That comes from the closed shell's own orbital, counted from the band edge, which avoids the self-interaction that spreads such a carrier. This level moves with that edge, so HSE06's shift is no part of its depth. A missing state could only deepen the acceptor level.", "At a charge of −1, it has 4 O at 2.20 Å, where Al had 4 O at 1.75 Å. At a charge of 0 the defect has the trapped hole. 87% of its orbital is on one O. The O's bond to Al, of 1.72 Å, lengthens by 0.09 Å, and its 2 bonds to Ca, of 2.16 to 2.20 Å, lengthen by between 0.15 and 0.22 Å.", "Formation energy, not settled: 2.26 eV with the Fermi level in mid-gap (2.91 eV at the valence-band top and −0.52 eV at the conduction-band bottom), under the conditions of growth that favour the defect most, with chemical potentials, counted from the elements at 0 K, of −5.39 eV for Ca and −6.75 eV for Al, in equilibrium with O₂ gas at 1000 K and 1 bar and solid Ca₅Al₆O₁₄ from the Materials Project. Under the conditions that favour it least, it costs 2.22 eV more. Where the energy is below zero, the defect would form until it had moved the Fermi level. These energies put the crystal 38 meV per atom above its competing phases of other formulas, so it is taken as level with them, which narrows the chemical potentials' range or fixes them.", "At a charge of 0 the defect can capture an electron from the conduction-band bottom, which frees 3.42 eV. Its luminescence isn't settled, since its levels aren't, so these numbers are only for information. The atoms then move, by 2.6 amu^½ Å in mass-weighted distance, and give 1.27 eV to phonons, so the emission peaks at 2.16 eV. Of that relaxation, 0.39 eV is the correction for the cell's size, mostly for the ions' polarisation beyond it. The motion and its forces are only those within the cell. By the forces that set off that motion, the phonons' mean energy is 61 meV, and so the Huang–Rhys factor is 21. That makes the band 0.66 eV wide at half its height in the cold, and 0.72 eV at 300 K. The two states' parabolas cross 0.92 eV up, which is the classical barrier to capture without light. Any error in HSE06's gap passes into these energies.", "At a charge of +1 at least one starting structure didn't settle, or rearranged the whole cell, and is left out.", "These further numbers aren't settled. A state at a charge of +1 isn't counted, since this method can't put a further, loosely held hole on the same footing as the trapped first one. If it is counted, then by r²SCAN's own states, at +1, 0 and −1, without the trapped one, (+1/0) lies 0.75 eV above the valence-band top.", "The remaining notes are on the crystal's structure and ground state.", "Learned potentials relaxed some other structures of this formula and put them higher, and DFT didn't calculate them, so one may still be lower."]}, "run_times": {"this_property": ["Our DFT code, r²SCAN single point (23 atoms, 3×3×3 k-mesh): 8 s on 4 vCPUs (AMD EPYC).", "Our DFT code, HSE06 single point with band energies (23 atoms, 3×3×3 k-mesh, bands at 1 k-point): 30 s on 16 vCPUs (AMD EPYC).", "Our DFT code, r²SCAN single point with band energies (23 atoms, 4×4×4 k-mesh, bands at 4 k-points): 10 s on 4 vCPUs (AMD EPYC).", "Our DFT code, r²SCAN DFPT Γ-point phonons, permittivity and Born charges with their ground state (23 atoms, 3×3×3 k-mesh, further k-points of its own for the field's response): 35 s on 16 vCPUs (AMD EPYC).", "pydefect, finite-size charge corrections, 10 runs: 2 to 3 s each on 4 vCPUs, summing to 22 s.", "Its runs, timed or not, include those on the perfect crystal, and any on an element, but not those behind its hull of competing phases."]}}